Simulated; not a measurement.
{"film": "amorphous In–Ga–Zn oxide (In:Ga:Zn = 1:3:2)", "defect": "an oxygen vacancy", "method": "Plane-wave PAW DFT in VASP 6.6.1, with the potentials In_d, Ga_d_GW, Zn, O and H, at 450 eV, in a periodic amorphous cell of about 72 metal atoms, made self-consistent at the one k-point (¼, ¼, ¼). Each run begins with a rough one in PBEsol, which in a charged cell gives a BRMIX warning, as it starts from neutral atoms. Every run is a single point at a structure that r²SCAN relaxed in our DFT code, in a cell that a learned potential had quenched. A defect's structure is a minimum from a search about one site. It needn't be the lowest there, nor its charge the stable one. The cell has one defect for about 100 O, and a uniform background cancels any charge. Its O are matched to the perfect film's by the least movement, which also names any vacant site, and a distance from the defect is from the nearest of that site and its H. r²SCAN and LAK are meta-GGAs, and HSE06 is a screened hybrid. A hyperfine coupling, as ESR or ENDOR sees it, is between the cell's one unpaired electron and a nucleus, with the atoms at rest, scalar relativity and no spin–orbit coupling. It has an isotropic (Fermi contact) part and a dipolar one, and its principal values include both. The core's polarisation is included for O, and left out for the metals. The nuclear g-factors are 5.586 for ¹H, −0.758 for ¹⁷O, 1.231 for ¹¹⁵In, 1.344 for ⁶⁹Ga and 0.350 for ⁶⁷Zn, from PySCF's table. An atom's spin is that within its own sphere, so the atoms' spins add up to less than one, and H's small sphere holds only about 37% of a neutral H atom's. The spread is the share of the atoms over which the spin lies, by the participation ratio of their spins' sizes. The pattern's standard deviation is that in field of all the ESR lines together, resolved splittings included, from the couplings of all the cell's In, Ga and H, taken as those isotopes, over all directions, at a g of 2 and in a much greater field. It isn't one line's width, and where one nucleus gives most of it, ESR may see separate lines. In, Ga and Zn count as bonded to O within 2.65, 2.35 and 2.5 Å, and to H within 2.45, 2.2 and 2.25, and H to O within 1.3.", "film's_making": "The film is modelled by 8 cubic, periodic and stoichiometric cells of 168 atoms, with no surface and no hydrogen of their own. A learned potential cooled each from a melt, at 10 K/ps from 1,900 to 700 K, at no pressure. r²SCAN relaxed the cells to zero pressure, though a cube keeps a shear stress of about 1 GPa, and aged them: it put a vacancy (neutral, and +2) or a proton at each O, or a hydride beside each metal atom, relaxed, undid that and relaxed again, and kept any form that was over 0.04 eV lower with no O–O or metal–metal bond. A wider search can still find lower ones. A sputtered or ALD film isn't made so, and its structure may differ.", "known_errors": "Such a form is almost never the stable one, and many sites have none. Of about 2,100, 99% lay over the mean of the two neighbouring charges in HSE06, and a neutral H atom by 1.7 to 3.2 eV. In eight small radicals in r²SCAN, each element's largest principal values were on average within 3% of those of PySCF with all electrons. In another, whose spin lies in a p orbital of O, r²SCAN's isotropic part there was 50% too large, and HSE06's 4%. At a Zn with spin in its d shell, the core's term that is left out can exceed the isotropic coupling. In six defects' cells in r²SCAN, four k-points moved the largest isotropic coupling by at most 3%, though in three the gap closed, so a larger cell, which wasn't tried, might not hold the electron so. LAK's and HSE06's values are at r²SCAN's structure, and would differ at their own. No second code has repeated a film.", "lab_check": "Against the largest principal values at ten nuclei, of interstitial Zn in ZnSe, H in CaF₂, muonium in MgO and the radicals ZnH, GaO and InO, HSE06's median miss was 5%, with eight within 30%, which passes our bars of 15% and three quarters. r²SCAN's was 5%, and LAK's 6%. But the only Ga and In among them, in GaO and InO, were 46 and 68% too small in HSE06, 30 and 44% in r²SCAN, and 10 and 12% in LAK. We found no measured coupling of a vacancy, or in a film.", "series": "Hyperfine couplings: oxygen vacancies in amorphous In–Ga–Zn oxide (In:Ga:Zn = 1:3:2)", "cell": {"name": "cell 1, site 116", "atoms_with_no_defect": "In12 Ga36 Zn24 O96", "side_Å": 12.82, "film's_density_g/cm³": 5.48}, "charge": "+1", "metals_about_the_vacant_site_in_the_perfect_film": "InGa3", "electrons": "one more than O²⁻, OH⁻, H⁻ and H₂ need", "spin's_spread": {"r²SCAN": 0.055, "LAK": 0.055, "HSE06": 0.05}, "atom_with_the_most_spin_in_its_sphere": {"r²SCAN": "Ga 21", "LAK": "Ga 21", "HSE06": "Ga 21"}, "nuclei,_which_are_any_H_and_the_atoms_with_the_most_spin_or_contact_density": [{"nucleus": "⁶⁹Ga of atom 21", "neighbours": "O at 1.82, 1.84 and 1.89 Å; nearest metal Ga at 2.88 Å", "from_the_defect_Å": 1.65, "in_the_perfect_film": "O at 1.81, 1.82, 1.87 and 1.91 Å; nearest metal Ga at 2.85 Å", "moved_from_there_Å": 0.27, "spin_in_s,_p_and_d": {"r²SCAN": "0.036 0.064 0.019", "LAK": "0.035 0.064 0.019", "HSE06": "0.037 0.067 0.021"}, "isotropic_coupling_MHz": {"r²SCAN": 677, "LAK": 656, "HSE06": 679}, "principal_values_MHz": {"r²SCAN": [625, 634, 774], "LAK": [599, 608, 760], "HSE06": [625, 633, 778]}}, {"nucleus": "⁶⁹Ga of atom 15", "neighbours": "O at 1.78, 1.80 and 1.86 Å; nearest metal Ga at 2.97 Å", "from_the_defect_Å": 1.76, "in_the_perfect_film": "O at 1.79, 1.82, 1.86 and 1.86 Å; nearest metal Ga at 3.01 Å", "moved_from_there_Å": 0.14, "spin_in_s,_p_and_d": {"r²SCAN": "0.032 0.065 0.018", "LAK": "0.031 0.064 0.018", "HSE06": "0.033 0.068 0.019"}, "isotropic_coupling_MHz": {"r²SCAN": 599, "LAK": 565, "HSE06": 594}, "principal_values_MHz": {"r²SCAN": [548, 551, 698], "LAK": [511, 512, 671], "HSE06": [542, 544, 695]}}, {"nucleus": "¹⁷O of atom 137", "neighbours_(and_how_many_O_each_metal_has)": "Ga at 1.78 Å (3 O), Zn at 1.96 Å (5 O), Zn at 2.03 Å (4 O)", "from_the_defect_Å": 3.0, "in_the_perfect_film": "Ga at 1.79 Å (4 O), Zn at 1.96 Å (5 O), Zn at 2.01 Å (4 O)", "moved_from_there_Å": 0.04, "spin_in_s,_p_and_d": {"r²SCAN": "0.004 0.095 0.000", "LAK": "0.004 0.097 0.000", "HSE06": "0.004 0.091 0.000"}, "isotropic_coupling_MHz": {"r²SCAN": -30.3, "HSE06": -27.3}, "principal_values_MHz": {"r²SCAN": [-11.4, -11.6, -67.8], "LAK": [-16.1, -16.5, -70.2], "HSE06": [-8.8, -9.1, -63.9]}}, {"nucleus": "¹⁷O of atom 136", "neighbours_(and_how_many_O_each_metal_has)": "Ga at 1.84 Å (3 O), Zn at 2.15 Å (4 O), In at 2.40 Å (6 O), In at 2.44 Å (6 O)", "from_the_defect_Å": 2.35, "in_the_perfect_film": "Ga at 1.81 Å (4 O), Zn at 2.01 Å (4 O), In at 2.17 Å (6 O)", "moved_from_there_Å": 0.51, "spin_in_s,_p_and_d": {"r²SCAN": "0.005 0.081 0.000", "LAK": "0.006 0.085 0.000", "HSE06": "0.006 0.078 0.000"}, "isotropic_coupling_MHz": {"r²SCAN": -46.0, "LAK": -48.6, "HSE06": -45.0}, "principal_values_MHz": {"r²SCAN": [-29.9, -30.3, -77.8], "LAK": [-32.9, -33.4, -79.4], "HSE06": [-29.1, -29.4, -76.5]}}, {"nucleus": "¹¹⁵In of atom 5", "neighbours": "O at 2.11, 2.12, 2.18, 2.19, 2.29 and 2.44 Å; nearest metal Ga at 2.97 Å", "from_the_defect_Å": 2.44, "in_the_perfect_film": "O at 2.16, 2.17, 2.17, 2.22, 2.25 and 2.30 Å; nearest metal Ga at 3.02 Å", "moved_from_there_Å": 0.28, "spin_in_s,_p_and_d": {"r²SCAN": "-0.002 -0.002 0.000", "LAK": "-0.002 -0.002 0.000", "HSE06": "-0.002 -0.001 0.000"}, "isotropic_coupling_MHz": {"r²SCAN": -43.7, "LAK": -45.7, "HSE06": -39.8}, "principal_values_MHz": {"r²SCAN": [-41.7, -43.9, -45.5], "LAK": [-43.4, -46.1, -47.6], "HSE06": [-37.2, -40.5, -41.6]}}, {"nucleus": "¹¹⁵In of atom 4", "neighbours": "O at 2.10, 2.10, 2.23, 2.24, 2.40 and 2.44 Å; nearest metal Ga at 3.07 Å", "from_the_defect_Å": 3.75, "in_the_perfect_film": "O at 2.10, 2.12, 2.17, 2.22, 2.33 and 2.47 Å; nearest metal Ga at 2.95 Å", "moved_from_there_Å": 0.1, "spin_in_s,_p_and_d": {"r²SCAN": "0.002 0.000 0.000", "LAK": "0.002 0.000 0.000", "HSE06": "0.002 0.000 0.000"}, "isotropic_coupling_MHz": {"r²SCAN": 59.2, "LAK": 41.7, "HSE06": 52.4}, "principal_values_MHz": {"r²SCAN": [58.4, 58.5, 60.8], "LAK": [40.9, 41.0, 43.0], "HSE06": [51.5, 51.6, 54.2]}}], "ESR_pattern's_standard_deviation_mT": {"whole": {"r²SCAN": 37.2, "LAK": 35.5, "HSE06": 36.9}, "without_the_nucleus_that_adds_most": {"r²SCAN": 25.4, "LAK": 23.7, "HSE06": 24.9}}, "run_times": ["r²SCAN single point with spin, and hyperfine couplings, in VASP (167 atoms): 2,939 s on 16 vCPUs (Intel Xeon).", "LAK single point with spin, and hyperfine couplings, in VASP (167 atoms): 2,229 s on 16 vCPUs (Intel Xeon).", "HSE06 single point with spin, and hyperfine couplings, in VASP (167 atoms): 5,624 s on 32 vCPUs (AMD EPYC)."]}